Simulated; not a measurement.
{"formula": "La3CoGa2O9", "space_group": "P-3m1", "property": "relaxed structure and formation energy", "method": {"name": "r²SCAN+U (U = 2.3 eV on Co)", "program": "dft", "known_error": "On oxides and halides with a U in our tests, it missed measured formation enthalpies by 0.03 eV per atom and volumes by 1% on average. Its competing phases and elements may have used any of our builds. Put on one zero, their energies agreed within 0.13 meV per atom in nine of ten, but about one magnetic run in fifty ended in another state."}, "notes": ["A learned potential took the relaxation's first steps, and DFT finished it. No distortion of lower symmetry was looked for, except any that an order of spins or orbitals brings, so the crystal may be unstable against one.", "The hull is built from a list of measured and predicted phases of these elements, in the same method. Most of those were relaxed by a learned potential and then loosely by DFT, which in a few left the potential's cell as it was.", "The energies of the metals with a U, and of O₂, F₂ and Cl₂, each have a shift that is fitted to measured formation enthalpies.", "A label such as La1 counts that element's sites, in the structure's order.", "Our list of phases has no other structure of this formula, so none was compared.", "In a compound of low-spin Fe, Co or Ni without moments, the gap in r²SCAN+U can be too wide as well as too narrow."], "values": {"formation_energy_eV_per_atom": -2.861, "energy_above_hull_meV_per_atom": 26, "band_gap_eV": 2.79, "gap_is_direct": true, "least_direct_gap_eV": 2.79, "density_g_per_cm3": 7.38, "volume_Å3_per_atom": 11.39, "magnetic_order": "none", "dimensions_of_bonding": 3, "is_polar": false, "nearest_neighbours_Å": {"Co–O": 1.9, "Ga–O": 1.92, "La–O": 2.68}, "neighbours": {"La1": "12 O (6 at 2.72 and 6 at 2.73 Å) [LaO₁₂ cuboctahedron]", "La2": "12 O (3 at 2.68, 6 at 2.72 and 3 at 2.75 Å) [LaO₁₂ cuboctahedron]", "Co": "6 O at 1.90 Å [CoO₆ octahedron]", "Ga": "6 O (3 at 1.92 and 3 at 1.95 Å) [GaO₆ octahedron]", "O1": "2 Ga at 1.92 Å (180° apart) and 4 La (2 at 2.72 and 2 at 2.75 Å)", "O2": "1 Co at 1.90 Å, 1 Ga at 1.95 Å (Co–O–Ga 180°) and 4 La (1 at 2.68, 2 at 2.72 and 1 at 2.73 Å)"}, "shortest_distances_of_other_pairs_Å": {"La–Ga": 3.29, "La–Co": 3.32, "La–La": 3.8, "Ga–Ga": 3.85, "Co–Ga": 3.85}, "lowest_mixture_of_other_formulas": [{"formula": "La2CoGaO6", "space_group": "R-3", "share_of_atoms": 0.667, "formation_energy_eV_per_atom": -2.803, "structure_is_from": "the Materials Project"}, {"formula": "LaGaO3", "space_group": "Pnma", "share_of_atoms": 0.333, "formation_energy_eV_per_atom": -3.054, "structure_is_from": "the Materials Project"}], "energy_above_that_mixture_meV_per_atom": 26}, "structure": {"cell": {"a": 5.44, "c": 6.663}, "sites": [["La", "1a", 0, 0, 0], ["La", "2d", "1/3", "2/3", 0.3393], ["Co", "1b", 0, 0, 0.5], ["Ga", "2d", "1/3", "2/3", 0.8335], ["O", "3e", 0.5, 0, 0], ["O", "6i", 0.1649, 0.8351, 0.6637]], "relaxed_in": "r²SCAN+U (U = 2.3 eV on Co)", "before_relaxation": {"source": "a calculated one from the Alexandria database", "space_group": "P-3m1", "cell": {"a": 5.483, "c": 6.716}, "sites": [["La", "1a", 0, 0, 0], ["La", "2d", "1/3", "2/3", 0.341], ["Co", "1b", 0, 0, 0.5], ["Ga", "2d", "1/3", "2/3", 0.8339], ["O", "3e", 0.5, 0, 0], ["O", "6i", 0.1649, 0.8351, 0.6632]]}}, "notes_on_the_results": {"notes": ["Through its 12 O, La1 shares faces with 6 La, 2 Co and 6 Ga, and corners with 12 La. Through its 12 O, La2 shares faces with 6 La, 3 Co and 5 Ga, and corners with 12 La. Through its 6 O, Co shares faces with 8 La, and corners with 6 Ga. Through its 6 O, Ga shares faces with 8 La, and corners with 3 Co and 3 Ga (Ga–O–Ga 180°).", "The formation energy is relative to double hcp La, Co's fitted energy, α-Ga and O₂'s fitted energy.", "This is the lowest state found from five collinear starts. With the two compared states relaxed and with the full k-points, this state lies 627 meV per Co below parallel spins. Of the final runs with clear moments, the lowest is antiferromagnetic, with moments of up to 3.0 μB, and lies 405 meV per Co above the ground state.", "Occupations of the d shells' natural orbitals, out of 1 for each spin, with U = 2.3 eV on Co: Co, 0.99 × 3, 0.32 × 2 in both spins.", "A run that starts from free atoms' orbitals, with high parallel spins, ends instead in a metal with moments of 1.9 μB. That lies 52 meV per atom above the lowest state that a search of the orbitals finds, with both on a starting guess that a learned potential had relaxed and DFT hadn't.", "The band gap is direct, at L."]}, "run_times": {"relaxation_and_ground_state": ["The learned potential PET-OMat, first guess at the structure, which DFT may not use (15 atoms): 14 s on 4 vCPUs (AMD EPYC).", "r²SCAN+U single point, 16 runs (15 atoms): from 7 s (36 k-points, light settings) to 74 s (72 k-points, spin-polarised) on 4 vCPUs (Intel Xeon), summing to 11 min.", "r²SCAN+U single point, 5 runs (spin-polarised): from 24 s (30 atoms, 72 k-points, light settings) to 82 s (15 atoms, 486 k-points) on 16 vCPUs (Intel Xeon), summing to 3.9 min.", "r²SCAN+U search for the lowest filling of the orbitals, 2 runs (15 atoms, 18 k-points, spin-polarised, light settings): 2.4 to 7.5 min each on 4 vCPUs (Intel Xeon).", "r²SCAN+U relaxation (15 atoms, 72 k-points, 5 steps): 17 s on 4 vCPUs (Intel Xeon).", "r²SCAN+U relaxation, 3 runs (spin-polarised): from 33 s (30 atoms, 24 k-points, 9 steps) to 44 s (15 atoms, 243 k-points, 7 steps) on 16 vCPUs (Intel Xeon), summing to 1.9 min.", "r²SCAN+U single point (30 atoms, 75 k-points, spin-polarised, light settings): 14 s on 16 vCPUs (Intel Xeon).", "r²SCAN+U single point with band energies (15 atoms, 288 k-points, bands at 78 k-points): 9 s on 16 vCPUs (Intel Xeon).", "r²SCAN+U single point with band energies, 2 runs (15 atoms, 288 k-points): 27 s (bands at 45 k-points) and 28 s (bands at 30 k-points) on 4 vCPUs (Intel Xeon).", "Together these used 3.1 vCPU-hours."]}}